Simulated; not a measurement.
{"formula": "GdLuCu2O2S2", "space_group": "P4mm", "property": "Mössbauer parameters", "of": {"nucleus": "155Gd"}, "method": {"name": "r²SCAN", "program": "dft", "known_error": "In our tests its isomer shifts missed 17 measured ones by 0.02 mm/s on average, of a range of 0.7."}, "notes": ["The parameters are for atoms at rest. Velocities are for the γ ray of 86.5 keV. The coupling is eQVzz, for the ground level's tabulated quadrupole moment Q of +1270 mb (Stone, IAEA, INDC(NDS)-0833, 2021).", "The isomer shift is against a source in SmPd₃, from the density at the nucleus by a straight line that is fitted to the measured shifts of 17 sites. Thirteen of those sites are in closely related silicides, and none is in an oxide. In our tests on three metals, Vzz was 0.4 to 1.6 times the measured one.", "Spin–orbit coupling is left out, which can move the gradients at and beside Gd and Lu. In our tests it moved some heavy elements' by next to nothing, and Bi's in Bi₂Se₃ by over half.", "The gradients are those of the magnetic state, whose order, uneven filling of the orbitals or slight distortion can give a site a gradient or an asymmetry that the structure's symmetry forbids.", "The remaining notes are on the crystal's structure and ground state.", "The gap in r²SCAN is typically 20 to 30% too narrow, by our tests.", "r²SCAN can choose the wrong magnetic order, or give one to a crystal that really has none."], "structure": {"cell": {"a": 3.794, "c": 8.34}, "sites": [["Gd", "1a", 0, 0, 0], ["Lu", "1b", 0.5, 0.5, 0.2748], ["Cu", "2c", 0.5, 0, 0.6366], ["O", "2c", 0.5, 0, 0.1464], ["S", "1a", 0, 0, 0.465], ["S", "1b", 0.5, 0.5, 0.8146]], "relaxed_in": "r²SCAN", "starting_structure": "a calculated one from the Open Quantum Materials Database"}, "values": {"sites": {"Gd": {"isomer_shift_mm_per_s": 0.5, "quadrupole_coupling_mm_per_s": 4.17, "Vzz_1e21_V_per_m2": 9.47, "asymmetry": 0, "Vzz_axis": "along c"}}}, "ground_state": {"method": "r²SCAN", "program": "dft", "energy_above_hull_meV_per_atom": 42, "magnetic_order": "antiferromagnetic"}, "notes_on_the_results": {"notes": ["No hyperfine field is given, since in our tests at Eu and Gd its contact part was 3 to 8 times the whole measured field."]}, "run_times": {"this_property": ["r²SCAN single point with electric field gradients (16 atoms, 150 k-points, spin-polarised): 84 s on 4 vCPUs (Intel Xeon)."]}}